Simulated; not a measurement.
{"formula": "Be3N2", "space_group": "Ia-3", "property": "infrared spectrum", "method": {"name": "r²SCAN, from the harmonic vibrations at Γ and the Born charges", "program": "dft", "known_error": "In our tests of r²SCAN on 200 measured infrared and Raman lines of 41 crystals, half of the frequencies were within 1.6% and nine in ten within 7%, soft ones worst, but no intensity was compared with a measurement."}, "notes": ["By symmetry, the optical modes are 4Ag + 4Eg + 14Tg, seen in Raman spectra alone; 16Tu, seen in infrared spectra alone; and 5Au + 5Eu, seen in neither.", "Only a few kinds of bond are examined in naming a mode's motion, so it may also stretch others.", "The lines are at their harmonic, transverse frequencies. Stability away from Γ wasn't calculated. Intensities are areas, averaged over directions and for a mole of the formula as it's written. A relative one has the largest as 100, and is null where symmetry forbids the line. Only the main shares of the kinetic energy are given.", "The remaining notes are on the crystal's structure and ground state.", "The gap in r²SCAN is typically 20 to 30% too narrow, by our tests."], "values": {"infrared_active_lines": 16, "strongest_line_cm-1": 699, "its_intensity_km_per_mol": 3637, "total_intensity_km_per_mol": 5676, "highest_polar_longitudinal_frequency_cm-1": 1070, "lines": [{"frequency_cm-1": 399, "symmetry": "Tu", "relative_intensity": 0, "raman_active": false, "kinetic_energy": "N 53%, Be 47%"}, {"frequency_cm-1": 405, "symmetry": "Ag", "relative_intensity": null, "raman_active": true, "kinetic_energy": "Be 80%, N 20%"}, {"frequency_cm-1": 408, "symmetry": "Au", "relative_intensity": null, "raman_active": false, "kinetic_energy": "N 64%, Be 36%"}, {"frequency_cm-1": 412, "symmetry": "Tg", "relative_intensity": null, "raman_active": true, "kinetic_energy": "Be 66%, N 34%"}, {"frequency_cm-1": 418, "symmetry": "Tu", "relative_intensity": 1, "raman_active": false, "kinetic_energy": "Be 75%, N 25%"}, {"frequency_cm-1": 422, "symmetry": "Eu", "relative_intensity": null, "raman_active": false, "kinetic_energy": "N 63%, Be 37%"}, {"frequency_cm-1": 424, "symmetry": "Tu", "relative_intensity": 2, "raman_active": false, "kinetic_energy": "Be 80%, N 20%"}, {"frequency_cm-1": 426, "symmetry": "Tg", "relative_intensity": null, "raman_active": true, "kinetic_energy": "N 67%, Be 33%"}, {"frequency_cm-1": 437, "symmetry": "Eg", "relative_intensity": null, "raman_active": true, "kinetic_energy": "Be 85%, N 15%"}, {"frequency_cm-1": 447, "symmetry": "Tg", "relative_intensity": null, "raman_active": true, "kinetic_energy": "Be 58%, N 42%"}, {"frequency_cm-1": 464, "symmetry": "Tg", "relative_intensity": null, "raman_active": true, "kinetic_energy": "Be 98%"}, {"frequency_cm-1": 499, "symmetry": "Tg", "relative_intensity": null, "raman_active": true, "kinetic_energy": "Be 86%"}, {"frequency_cm-1": 503, "symmetry": "Tu", "relative_intensity": 0, "raman_active": false, "kinetic_energy": "Be 76%, N 24%"}, {"frequency_cm-1": 504, "symmetry": "Eg", "relative_intensity": null, "raman_active": true, "kinetic_energy": "Be 90%"}, {"frequency_cm-1": 526, "symmetry": "Au", "relative_intensity": null, "raman_active": false, "kinetic_energy": "Be 72%, N 28%", "motion": "stretches Be–N"}, {"frequency_cm-1": 528, "symmetry": "Eu", "relative_intensity": null, "raman_active": false, "kinetic_energy": "Be 90%"}, {"frequency_cm-1": 577, "symmetry": "Tu", "relative_intensity": 7, "raman_active": false, "kinetic_energy": "N 70%, Be 30%"}, {"frequency_cm-1": 582, "symmetry": "Tu", "relative_intensity": 4, "raman_active": false, "kinetic_energy": "N 57%, Be 43%"}, {"frequency_cm-1": 583, "symmetry": "Tg", "relative_intensity": null, "raman_active": true, "kinetic_energy": "Be 61%, N 39%", "motion": "stretches Be–N"}, {"frequency_cm-1": 602, "symmetry": "Tu", "relative_intensity": 0, "raman_active": false, "kinetic_energy": "N 70%, Be 30%", "motion": "stretches Be–N"}, {"frequency_cm-1": 602, "symmetry": "Tg", "relative_intensity": null, "raman_active": true, "kinetic_energy": "Be 55%, N 45%"}, {"frequency_cm-1": 615, "symmetry": "Tu", "relative_intensity": 0, "raman_active": false, "kinetic_energy": "Be 53%, N 47%"}, {"frequency_cm-1": 625, "symmetry": "Tg", "relative_intensity": null, "raman_active": true, "kinetic_energy": "Be 68%, N 32%"}, {"frequency_cm-1": 626, "symmetry": "Au", "relative_intensity": null, "raman_active": false, "kinetic_energy": "N 52%, Be 48%"}, {"frequency_cm-1": 662, "symmetry": "Ag", "relative_intensity": null, "raman_active": true, "kinetic_energy": "Be 73%, N 27%"}, {"frequency_cm-1": 663, "symmetry": "Tu", "relative_intensity": 17, "raman_active": false, "kinetic_energy": "N 63%, Be 37%", "motion": "stretches Be–N"}, {"frequency_cm-1": 667, "symmetry": "Eu", "relative_intensity": null, "raman_active": false, "kinetic_energy": "Be 50%, N 50%"}, {"frequency_cm-1": 674, "symmetry": "Tu", "relative_intensity": 1, "raman_active": false, "kinetic_energy": "Be 56%, N 44%"}, {"frequency_cm-1": 688, "symmetry": "Tg", "relative_intensity": null, "raman_active": true, "kinetic_energy": "N 50%, Be 50%", "motion": "stretches Be–N"}, {"frequency_cm-1": 699, "symmetry": "Tu", "relative_intensity": 100, "raman_active": false, "kinetic_energy": "Be 60%, N 40%", "motion": "stretches Be–N"}, {"frequency_cm-1": 717, "symmetry": "Eg", "relative_intensity": null, "raman_active": true, "kinetic_energy": "N 72%, Be 28%", "motion": "stretches Be–N"}, {"frequency_cm-1": 735, "symmetry": "Tg", "relative_intensity": null, "raman_active": true, "kinetic_energy": "Be 65%, N 35%"}, {"frequency_cm-1": 735, "symmetry": "Tu", "relative_intensity": 18, "raman_active": false, "kinetic_energy": "N 54%, Be 46%"}, {"frequency_cm-1": 737, "symmetry": "Eu", "relative_intensity": null, "raman_active": false, "kinetic_energy": "Be 54%, N 46%", "motion": "stretches Be–N"}, {"frequency_cm-1": 744, "symmetry": "Ag", "relative_intensity": null, "raman_active": true, "kinetic_energy": "N 54%, Be 46%", "motion": "stretches Be–N"}, {"frequency_cm-1": 750, "symmetry": "Tg", "relative_intensity": null, "raman_active": true, "kinetic_energy": "Be 51%, N 49%", "motion": "stretches Be–N"}, {"frequency_cm-1": 754, "symmetry": "Au", "relative_intensity": null, "raman_active": false, "kinetic_energy": "Be 83%, N 17%", "motion": "stretches Be–N"}, {"frequency_cm-1": 764, "symmetry": "Tg", "relative_intensity": null, "raman_active": true, "kinetic_energy": "Be 79%, N 21%"}, {"frequency_cm-1": 770, "symmetry": "Tu", "relative_intensity": 3, "raman_active": false, "kinetic_energy": "N 52%, Be 48%", "motion": "stretches Be–N"}, {"frequency_cm-1": 785, "symmetry": "Tu", "relative_intensity": 0, "raman_active": false, "kinetic_energy": "Be 76%, N 24%", "motion": "stretches Be–N"}, {"frequency_cm-1": 822, "symmetry": "Tu", "relative_intensity": 1, "raman_active": false, "kinetic_energy": "N 63%, Be 37%", "motion": "stretches Be–N"}, {"frequency_cm-1": 874, "symmetry": "Au", "relative_intensity": null, "raman_active": false, "kinetic_energy": "Be 61%, N 39%"}, {"frequency_cm-1": 915, "symmetry": "Tg", "relative_intensity": null, "raman_active": true, "kinetic_energy": "Be 62%, N 38%", "motion": "stretches Be–N"}, {"frequency_cm-1": 955, "symmetry": "Tu", "relative_intensity": 0, "raman_active": false, "kinetic_energy": "Be 58%, N 42%", "motion": "stretches Be–N"}, {"frequency_cm-1": 980, "symmetry": "Ag", "relative_intensity": null, "raman_active": true, "kinetic_energy": "Be 100%"}, {"frequency_cm-1": 997, "symmetry": "Eu", "relative_intensity": null, "raman_active": false, "kinetic_energy": "Be 69%, N 31%", "motion": "stretches Be–N"}, {"frequency_cm-1": 1000, "symmetry": "Eg", "relative_intensity": null, "raman_active": true, "kinetic_energy": "Be 98%"}, {"frequency_cm-1": 1006, "symmetry": "Tg", "relative_intensity": null, "raman_active": true, "kinetic_energy": "Be 67%, N 33%", "motion": "stretches Be–N"}]}, "structure": {"cell": {"a": 8.114}, "sites": [["Be", "48e", 0.1043, 0.1361, 0.6302], ["N", "8a", 0, 0, 0], ["N", "24d", 0.271, 0, 0.25]], "relaxed_in": "r²SCAN", "starting_structure": "a measured one from the Crystallography Open Database"}, "ground_state": {"method": "r²SCAN", "program": "dft", "energy_above_hull_meV_per_atom": 0, "magnetic_order": "none"}, "notes_on_the_results": {"notes": ["The Born charges, as means over directions and each element's atoms, are 1.71 for Be and −2.57 for N. A flat surface's strongest phonon polariton, at which the permittivity is −1, lies at 1011 cm⁻¹."]}, "run_times": {"this_property": ["r²SCAN DFPT Γ-point phonons, permittivity and Born charges with their ground state (40 atoms, 32 k-points, further k-points of its own for the field's response): 30 s on 16 vCPUs (AMD EPYC)."]}}